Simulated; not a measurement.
{"formula": "Rb4Ce3ThS8", "space_group": "R-3m", "property": "Bader charges", "method": {"name": "r²SCAN+rVV10, with Bader's analysis of the density", "program": "our DFT code", "known_error": "In our tests on over 100 crystals, our DFT code's and VASP's mean charges of an element differed by 0.01 e in the median, and by about 0.3 e at most, in perchlorates, where our DFT code's match a calculation with all the electrons."}, "notes": ["A Bader charge is not an oxidation state: in a salt it's usually smaller, and in an alloy it also counts how the atoms share the space.", "Our own script averages the atoms' charges, and gives any maximum of the density on a bond between two like atoms of a non-metal or metalloid to those atoms.", "Electrons between the atoms, as in an electride, count as an atom's unless the density has a maximum there.", "The values leave out spin–orbit coupling.", "The remaining notes are on the crystal's structure and ground state.", "r²SCAN leaves the 4f electron of trivalent Ce at the Fermi level, which can make an insulator a metal. A partly filled 4f shell has several states in r²SCAN, and a calculation can end in one that is up to 0.1 eV per atom above the lowest.", "r²SCAN+rVV10 can give a metal moments that are too large, or that the real one lacks, and can choose the wrong order."], "caution": "The crystal's structure or ground state is in some doubt; see the notes after the results.", "structure": {"cell": {"a": 8.438, "c": 22.826}, "sites": [["Rb", "3a", 0, 0, 0], ["Rb", "9e", 0.5, 0, 0], ["Ce", "9d", 0.5, 0, 0.5], ["Th", "3b", 0, 0, 0.5], ["S", "6c", 0, 0, 0.2337], ["S", "18h", 0.1626, 0.8374, 0.567]], "relaxed_in": "r²SCAN+rVV10", "starting_structure": "a calculated one from the Alexandria database"}, "values": {"mean_charges_e": {"Rb": 0.78, "Ce": 1.83, "Th": 2.3, "S": -1.36}, "mean_basin_volumes_Å3": {"Rb": 28.0, "Ce": 21.2, "Th": 21.8, "S": 34.0}}, "ground_state": {"method": "r²SCAN+rVV10", "program": "our DFT code", "energy_above_hull_meV_per_atom": 17, "magnetic_order": "antiferromagnetic", "kind_of_order_is_decided_in_this_method": false}, "notes_on_the_results": {"notes": ["The remaining notes are on the crystal's structure and ground state.", "The magnetic order is undecided, since the states that were compared may fill their orbitals differently.", "The ground state's Fermi level lies about 0.3 eV above a gap of about 0.5 eV, with 4 electrons between them for every 64 atoms."]}, "run_times": {"this_property": ["Our DFT code, r²SCAN+rVV10 single point with Bader charges (64 atoms, 128 k-points, spin-polarised): 37 min on 32 vCPUs (Intel Xeon)."]}}